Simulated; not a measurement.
{"formula": "ZnO", "crystal": "ZnO", "space_group": "P6_3mc", "property": "how much a point defect lowers the lattice thermal conductivity", "of": {"defect": "B on Zn's site", "site": "2b (0.3333, 0.6667, -0.0003)", "charge": 1, "unpaired_electrons": 0, "guest's_distance_from_that_site_in_r²SCAN_Å": 0.01, "masses_amu": {"B": 10.8, "Zn": 65.4}, "1e20_per_cm3_as_percent_of_the_atoms": 0.12}, "series": ["Defects on Zn's site in ZnO, at a charge of +1, as scatterers of heat", "B on Zn's site in ZnO, at each charge, as a scatterer of heat", "B on Zn's site in different crystals, at a charge of +1, as a scatterer of heat"], "method": {"programs": "VASP 6.6.1 for the forces, phono3py 4.13 for three-phonon scattering and the Boltzmann equation, FourPhonon 1.3 for four-phonon scattering, and our own scripts for the sum over the three lowest branches, isotope scattering (by Tamura's formula), relaxations, force constants and T-matrix", "steps": ["The defect's spin and starting structure were taken from a separate search of ours in VASP, among several structures. By that search's energies in r²SCAN, set against HSE06's band edges, this is its stable charge for Fermi levels from 0 to 2.51 eV above the valence-band top, in a gap of 2.54 eV.", "It was relaxed in r²SCAN in supercells of 72 and 192 sites, and from r²SCAN's structure in HSE06 and in PBEsol in 72, each at that method's own lattice constants, in a uniform background charge. Since one k-point can distort a defect in the small supercell, r²SCAN relaxed it there with 3 symmetric ones, and the force that one alone then leaves was taken out of the other two methods' relaxations. Its distances and stretching constants are given for the large supercell in r²SCAN, and for the small one in the other two.", "In each of those, force constants were calculated for the guest and its first neighbours, and for any far-moved or spin-bearing atoms and their neighbours, by moves of ±0.02 Å, with symmetry used for equivalent atoms. In r²SCAN's small supercell that was done for the nearest 18 atoms, out to about the second neighbours, and every method takes the outer ones' part from there. HSE06 and PBEsol take the change from the small supercell to the large one from r²SCAN. Further out, to about 9 Å, the change in the force constants comes from the defect's strain and the pure crystal's third-order constants.", "Each phonon's rate of scattering is the T-matrix's, which holds to all orders for one defect in an endless crystal (after Mingo and others, 2010). It's averaged over the defect's orientations, multiplied by the concentration, and added to the phonon's other rates. A rate that is given for a frequency is a weighted mean over the phonons within about 12% of it, each scaled to it as the fourth power (or within about 20% and as the square, for the pure crystal's). So near a sharp resonance it can be far from the rate at that very frequency. Mass and bonds interfere, so their separate parts don't add up to the whole. A resonance here is a frequency at which one scattering channel's phase shift rises through an odd multiple of π/2, where that channel scatters as strongly as it can. It may be sharp or very broad, and is counted only if the shift goes on by at least 0.1π before it falls back. The shifts are found with the crystal's spectrum smoothed over about 0.2% of its highest frequency, so a resonance that needs a sharper feature of that spectrum, such as a flat band's edge, isn't counted. In 200 tests on coarser grids of frequencies and wavevectors, 96% gave the same result within 3%. In the others the lowest resonance moved by up to 60%, or was found on only one grid.", "The pure crystal was relaxed in each method, at 0 K and with no thermal expansion. HSE06's was relaxed in r²SCAN with the hybrid's change in the forces and stress added, as found in a supercell of 72 atoms.", "Its harmonic force constants come from moving each atom by ±0.02 Å, in r²SCAN in a supercell of 192 atoms. HSE06's and PBEsol's are those, plus the method's own difference from r²SCAN in 72 atoms. Each supercell has one k-point, away from Γ, and a cutoff of 420 eV. The dipoles' long-range part has VASP's Born charges in PBEsol, and the electronic permittivity in r²SCAN from our DFT code. It's multiplied by 1.09 in HSE06 and 0.88 in PBEsol, as fitted to their distant force constants.", "Its third- and fourth-order constants were fitted to the forces in small, randomly shaken supercells, in r²SCAN and in PBEsol. HSE06 has no fit of its own. It takes r²SCAN's, with the third order multiplied by 0.94, the ratio of the two methods' cubic forces in one shaken supercell.", "The conductivity is the lattice's alone, with three-phonon, four-phonon and natural isotope scattering, and is a mean over directions unless one is named. Relaxation times were summed over a mesh of 10,625 wavevectors, except in the three lowest branches, which our own script summed over 6,000 distinct ones that crowd towards Γ. There the three- and four-phonon rates are interpolated, with the three-phonon ones near Γ calculated on meshes two and four times as fine. For longer waves than were calculated, both are taken to fall as the square of the frequency. What the full solution of the Boltzmann equation adds to the relaxation times' result was taken from a mesh of 2,025 wavevectors, and the tunnelling between branches was added."], "known_error": "This method missed our pass mark against measurements at 300 K. For 11 impurities that give few free carriers, r²SCAN's added thermal resistivity is typically off by a factor of 1.6, either way, where the mark was 1.5. The worst three are off by 2.5 to 3, and the conductivity itself typically by 22%. Of 21 pairs of their samples that differ clearly, 15 are in the right order. A twelfth impurity gave no result. No oxide is in that check. It's much worse for dopants that give free carriers. For five in Si, 3C-SiC and GaN, the measured added resistivity is typically four times r²SCAN's, and can be far more, probably because the carriers' own scattering is left out. So these values aren't those of a crystal with that many free carriers. The change in the force constants is cut off beyond the nearest atoms, in every method alike. Against r²SCAN's own forces for a frozen sound wave, on ten dopants, that put the bonds' part of the scattering off by about 10% in the middle of the acoustic band, and by a typical factor of 1.5 (2.7 at worst) at the lowest frequencies tested, either way. Against published calculations of 12 defects, r²SCAN's added resistivity is within 40% for nine. For three shallow dopants it's about two to four times smaller than theirs, which we haven't explained."}, "results": {"r²SCAN": {"mean_conductivity_at_300_K_without_free_carriers_W_per_m_K": {"pure": 45.6, "1e17 per cm³": 45.6, "1e18 per cm³": 45.4, "1e19 per cm³": 43.7, "1e20 per cm³": 33.0, "1e21 per cm³": 13.2}, "defects_per_cm3_that_lower_it_by": {"a tenth": 2.6e+19, "half": 3.1e+20}, "with_1e20_defects_per_cm3": {"fall_at_300_K_percent": 28, "added_thermal_resistivity_at_300_K_m_K_per_kW": 8.3, "conductivity_at_300_K_with_part_of_the_scattering_W_per_m_K": {"the change of mass alone": 40.1, "the change of the bonds alone": 34.9}, "other_conductivities_W_per_m_K": {"across c, at 300 K": {"pure": 44.1, "with_defects": 31.9}, "along c, at 300 K": {"pure": 48.6, "with_defects": 35.4}, "at 200 K": {"pure": 77.9, "with_defects": 48.8}, "at 400 K": {"pure": 31.5, "with_defects": 24.8}, "at 600 K": {"pure": 18.9, "with_defects": 16.1}, "with boundaries that limit free paths to 20 nm, at 300 K": {"pure": 11.0, "with_defects": 9.15}, "with boundaries that limit free paths to 100 nm, at 300 K": {"pure": 22.2, "with_defects": 16.7}, "with boundaries that limit free paths to 1000 nm, at 300 K": {"pure": 36.3, "with_defects": 26.1}}, "below_which_half_of_the_heat_is_carried_by_relaxation_times_at_300_K": {"frequency_THz": {"pure": 2.4}, "free_path_nm": {"pure": 98}}, "mean_scattering_rates_of_phonons_at_300_K_per_ns": {"1.5 THz": {"by_the_defects": 2.9, "by_their_mass_alone": 0.53, "by_their_bonds_alone": 2.3, "in_the_pure_crystal": 14}, "2 THz": {"by_the_defects": 7.2, "by_their_mass_alone": 1.5, "by_their_bonds_alone": 6.1, "in_the_pure_crystal": 22}, "3 THz": {"by_the_defects": 41, "by_their_mass_alone": 12, "by_their_bonds_alone": 40, "in_the_pure_crystal": 72}, "4 THz": {"by_the_defects": 60, "by_their_mass_alone": 31, "by_their_bonds_alone": 58, "in_the_pure_crystal": 120}}}, "lowest_resonance": {"frequency_THz": 4.7}, "the_guest's_neighbours": [{"to": "1 O", "distance_Å": 1.53, "stretching_constant_eV_per_Å2": 4.5}, {"to": "3 O", "distance_Å": 1.53, "stretching_constant_eV_per_Å2": 4.2}], "Zn's_neighbours_in_the_pure_crystal": [{"to": "3 O", "distance_Å": 1.97, "stretching_constant_eV_per_Å2": 6.0}, {"to": "1 O", "distance_Å": 1.98, "stretching_constant_eV_per_Å2": 5.6}], "principal_stiffnesses_against_moving_that_atom_alone_eV_per_Å2": {"B": [20.8, 20.8, 21.2], "Zn in the pure crystal": [10.8, 11.5, 11.5]}}, "HSE06": {"mean_conductivity_at_300_K_without_free_carriers_W_per_m_K": {"pure": 51.5, "1e17 per cm³": 51.5, "1e18 per cm³": 51.3, "1e19 per cm³": 49.4, "1e20 per cm³": 37.8, "1e21 per cm³": 16.1}, "defects_per_cm3_that_lower_it_by": {"a tenth": 2.7e+19, "half": 3.4e+20}, "with_1e20_defects_per_cm3": {"fall_at_300_K_percent": 27, "added_thermal_resistivity_at_300_K_m_K_per_kW": 7.1, "conductivity_at_300_K_with_part_of_the_scattering_W_per_m_K": {"the change of mass alone": 45.7, "the change of the bonds alone": 40.0}, "other_conductivities_W_per_m_K": {"across c, at 300 K": {"pure": 50.4, "with_defects": 36.9}, "along c, at 300 K": {"pure": 53.7, "with_defects": 39.4}, "at 200 K": {"pure": 88.8, "with_defects": 56.8}, "at 400 K": {"pure": 35.4, "with_defects": 28.0}, "at 600 K": {"pure": 21.1, "with_defects": 18.1}, "with boundaries that limit free paths to 20 nm, at 300 K": {"pure": 11.0, "with_defects": 9.06}, "with boundaries that limit free paths to 100 nm, at 300 K": {"pure": 22.6, "with_defects": 16.9}, "with boundaries that limit free paths to 1000 nm, at 300 K": {"pure": 39.1, "with_defects": 28.1}}, "below_which_half_of_the_heat_is_carried_by_relaxation_times_at_300_K": {"frequency_THz": {"pure": 2.3}, "free_path_nm": {"pure": 140}}, "mean_scattering_rates_of_phonons_at_300_K_per_ns": {"1.5 THz": {"by_the_defects": 2.0, "by_their_mass_alone": 0.47, "by_their_bonds_alone": 1.5, "in_the_pure_crystal": 11}, "2 THz": {"by_the_defects": 5.4, "by_their_mass_alone": 1.4, "by_their_bonds_alone": 4.3, "in_the_pure_crystal": 18}, "3 THz": {"by_the_defects": 43, "by_their_mass_alone": 8.3, "by_their_bonds_alone": 41, "in_the_pure_crystal": 66}, "4 THz": {"by_the_defects": 67, "by_their_mass_alone": 28, "by_their_bonds_alone": 65, "in_the_pure_crystal": 130}}}, "lowest_resonance": {"frequency_THz": 4.7}, "the_guest's_neighbours": [{"to": "1 O", "distance_Å": 1.53, "stretching_constant_eV_per_Å2": 4.9}, {"to": "3 O"}], "Zn's_neighbours_in_the_pure_crystal": [{"to": "3 O", "distance_Å": 1.98, "stretching_constant_eV_per_Å2": 5.6}, {"to": "1 O", "distance_Å": 1.99, "stretching_constant_eV_per_Å2": 5.2}], "principal_stiffnesses_against_moving_that_atom_alone_eV_per_Å2": {"B": [21.7, 21.7, 22.0], "Zn in the pure crystal": [10.6, 11.4, 11.4]}}, "PBEsol": {"mean_conductivity_at_300_K_without_free_carriers_W_per_m_K": {"pure": 44.0, "1e17 per cm³": 43.9, "1e18 per cm³": 43.8, "1e19 per cm³": 42.2, "1e20 per cm³": 32.3, "1e21 per cm³": 13.3}, "defects_per_cm3_that_lower_it_by": {"a tenth": 2.7e+19, "half": 3.4e+20}, "with_1e20_defects_per_cm3": {"fall_at_300_K_percent": 26, "added_thermal_resistivity_at_300_K_m_K_per_kW": 8.2, "conductivity_at_300_K_with_part_of_the_scattering_W_per_m_K": {"the change of mass alone": 38.9, "the change of the bonds alone": 34.2}, "other_conductivities_W_per_m_K": {"across c, at 300 K": {"pure": 42.8, "with_defects": 31.4}, "along c, at 300 K": {"pure": 46.3, "with_defects": 34.2}, "at 200 K": {"pure": 75.2, "with_defects": 48.2}, "at 400 K": {"pure": 30.4, "with_defects": 24.1}, "at 600 K": {"pure": 17.9, "with_defects": 15.4}, "with boundaries that limit free paths to 20 nm, at 300 K": {"pure": 10.4, "with_defects": 8.63}, "with boundaries that limit free paths to 100 nm, at 300 K": {"pure": 20.8, "with_defects": 15.8}, "with boundaries that limit free paths to 1000 nm, at 300 K": {"pure": 34.5, "with_defects": 25.1}}, "below_which_half_of_the_heat_is_carried_by_relaxation_times_at_300_K": {"frequency_THz": {"pure": 2.2}, "free_path_nm": {"pure": 110}}, "mean_scattering_rates_of_phonons_at_300_K_per_ns": {"1.5 THz": {"by_the_defects": 2.7, "by_their_mass_alone": 0.55, "by_their_bonds_alone": 2.2, "in_the_pure_crystal": 13}, "2 THz": {"by_the_defects": 7.1, "by_their_mass_alone": 1.6, "by_their_bonds_alone": 5.9, "in_the_pure_crystal": 22}, "3 THz": {"by_the_defects": 40, "by_their_mass_alone": 13, "by_their_bonds_alone": 39, "in_the_pure_crystal": 77}, "4 THz": {"by_the_defects": 59, "by_their_mass_alone": 34, "by_their_bonds_alone": 59, "in_the_pure_crystal": 120}}}, "lowest_resonance": {"frequency_THz": 4.8}, "the_guest's_neighbours": [{"to": "1 O", "distance_Å": 1.53, "stretching_constant_eV_per_Å2": 5.2}, {"to": "3 O", "stretching_constant_eV_per_Å2": 4.0}], "Zn's_neighbours_in_the_pure_crystal": [{"to": "4 O", "distance_Å": 1.97, "stretching_constant_eV_per_Å2": 5.6}], "principal_stiffnesses_against_moving_that_atom_alone_eV_per_Å2": {"B": [20.6, 20.6, 20.8], "Zn in the pure crystal": [10.4, 10.9, 10.9]}}}, "structure": {"host": {"cell_in_Å": {"r²SCAN": {"a": 3.241, "c": 5.22}, "HSE06": {"a": 3.255, "c": 5.244}, "PBEsol": {"a": 3.236, "c": 5.225}}, "sites_in_r²SCAN": [["Zn", "2b", 0.3333, 0.6667, -0.0003], ["O", "2b", 0.3333, 0.6667, 0.3793]], "starting_structure": "a measured one from the Crystallography Open Database"}, "the_guest's_place_in_r²SCAN_as_fractions_of_the_cell": [0.333, 0.667, 0.002], "nearby_atoms_in_r²SCAN_in_Å_from_the_guest_with_x_along_a_and_y_in_the_plane_of_a_and_b": [["B", 0.0, 0.0, 0.0], ["O", 0.0, 0.0, 1.53], ["O", 0.0, 1.45, -0.5], ["O", -1.26, -0.73, -0.5], ["O", 1.26, -0.72, -0.5], ["Zn", 1.58, -0.92, 2.52], ["Zn", 0.0, 1.83, 2.52], ["Zn", -1.58, -0.92, 2.52], ["Zn", 1.57, -0.91, -2.57], ["Zn", 0.0, 1.81, -2.57], ["Zn", -1.57, -0.91, -2.57], ["Zn", -1.6, 2.73, -0.01], ["Zn", 1.57, -2.75, -0.01], ["Zn", 3.17, 0.02, -0.01], ["Zn", 1.6, 2.73, -0.01], ["Zn", -3.17, 0.02, -0.01], ["Zn", -1.57, -2.75, -0.01], ["O", 0.0, 0.0, -3.29]]}, "notes": {"on all the methods": ["These values are for this defect alone, spread at random, with no clusters or precipitates. The higher concentrations may be far more than the crystal can dissolve.", "A charged defect comes with free carriers or with other defects that balance its charge, and their own scattering is left out, as is any heat that carriers conduct. For a shallow dopant, the free carriers can scatter more than the dopant does.", "The charge's pull on the ions is included only within the supercell. In 16 tests in r²SCAN, carrying it on to 11 Å by Coulomb's law typically raised the added resistivity by about 10% (from −4 to +21%), so it's probably a little low here, unless other charges screen that pull. The rates at the lowest frequencies typically rose by half, and at most nearly threefold, while some others fell. In 56 more tests it moved the lowest resonance by over 10% in about a tenth, and at most by a factor of two.", "Spin–orbit coupling is left out.", "In r²SCAN, the added resistivity at 1e20 per cm³ changes by 3.7% without the finest mesh of wavevectors, by relaxation times, and by 0.33% if the second neighbours' own force constants come from the strain alone.", "The pure crystal's own force constants and scattering rates were calculated once beforehand, in 715 core-hours, which the runs below leave out.", "VASP prints its BRMIX warning once in a charged cell's first, rough run, since that starts from neutral atoms' density. That one is harmless."]}, "run_times": ["r²SCAN relaxation in VASP, 4 runs (72 to 192 atoms): 497 to 2,471 s each on 32 vCPUs (AMD EPYC, Intel Xeon).", "r²SCAN relaxation in VASP (72 atoms): 184 s on 16 vCPUs (Intel Xeon).", "r²SCAN force constants in VASP, 2 runs (72 atoms): 1,651 to 2,895 s each on 16 vCPUs (AMD EPYC, Intel Xeon).", "the change in the force constants, and the supercell's stability, 8 runs: 1 to 3 s each on 4 vCPUs (AMD EPYC).", "r²SCAN force constants in VASP, 6 runs (192 atoms): 2,854 to 6,358 s each on 32 vCPUs (AMD EPYC, Intel Xeon).", "the T-matrix, and the Boltzmann equation in phono3py, 3 runs: 212 to 244 s each on 16 vCPUs (AMD EPYC, Intel Xeon).", "the scattering's phase shifts, for any resonances, 3 runs: 55 to 66 s each on 16 vCPUs (AMD EPYC, Intel Xeon).", "HSE06 relaxation in VASP (72 atoms): 591 s on 32 vCPUs (Intel Xeon).", "HSE06 force constants in VASP, 6 runs (72 atoms): 1,323 to 3,319 s each on 32 vCPUs (AMD EPYC, Intel Xeon).", "PBEsol relaxation in VASP (72 atoms): 205 s on 16 vCPUs (AMD EPYC).", "PBEsol force constants in VASP (72 atoms): 1,696 s on 16 vCPUs (Intel Xeon)."]}